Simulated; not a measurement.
{"title": "On α-cristobalite SiO₂(101) with 4.9 F per nm², GeCl₄ hands one Cl to one Si atom, and leaves with one of the surface's halogen atoms", "sort": "barrier of a ligand exchange", "process": "A model of a step in thermal atomic layer etching. Materials and reagents are varied systematically, so this pair needn't be a known or workable etch.", "equation": "F* + GeCl₄ → Cl* + GeFCl₃", "notation": "A star marks what is bound to the surface. Each gas is the one written molecule, though some would condense or form dimers, as those of Al and Ga do strongly.", "surface": "α-cristobalite SiO₂(101) with 4.9 F per nm². The reacting atom is one of the top Si atoms, chosen for its bonds to F. It starts with 3 O and 1 F as neighbours, of which 1 F is terminal. Only paths that hand the ligand to that atom were searched.", "series": [{"series": "On fluorides and fluorinated surfaces, GeCl₄ hands one Cl to a metal atom, and leaves with one of the surface's halogen atoms", "what_changes": "the surface", "here": "α-cristobalite SiO₂(101) with 4.9 F per nm²"}, {"series": "On α-cristobalite SiO₂(101) with 4.9 F per nm², a reagent hands one Cl to one Si atom, and leaves with one of the surface's halogen atoms", "what_changes": "the reagent", "here": "GeCl₄"}, {"series": "On α-cristobalite SiO₂(101) with 4.9 F per nm², MCl₄ hands one Cl to one Si atom, and leaves with one of the surface's halogen atoms", "what_changes": "the central atom M", "here": "Ge"}], "method": {"slab": "The slab was cut from the bulk crystal, with two sheets of tetrahedra. Its lowest layers are held at the bulk's places, and their cut bonds are capped with H. Its top was annealed with the learned potential PET-MAD-S 1.6, and r²SCAN+rVV10 then chose among several forms. For this record DFT relaxed all but the 40 held atoms of the slab's 104 (Si₃₂H₈O₅₆F₈), in a periodic cell of 12.86 by 12.86 Å at 99° (1.63 nm²) that is 25 Å high.", "dft": "Plane-wave PAW DFT, with a cutoff of 570 eV (around which the plane waves fade out), the Γ point alone, Gaussian smearing of 0.02 eV and a dipole correction. Each gas is one molecule in a box, at the same cutoff. Structures were converged on r²SCAN+rVV10's own forces, to 0.03 eV/Å unless a doubt says otherwise, by our optimiser, in which a learned potential only chooses the next point. Each energy is then a single point with a search for lower electronic states, magnetic ones included. The values in HSE06-D3(BJ), rev-vdW-DF2, RPBE and ωB97M-V are such single points on r²SCAN+rVV10's structures, and not those methods' own minima or saddles. RPBE has no dispersion term, so can put a state that dispersion binds, as it does a large adsorbed molecule, far too high.", "search": "Paths were searched with the potential PET-MAD (PET-MAD-S 1.6, learned from r²SCAN without spin), with D3(BJ) added. From 4 choices of reacting atoms it relaxed 224 poses with the bonds half made, tried to climb from 32 of them to saddles, and drove the bonds from 20 other starts, and found 44 paths, repeats included. 4 of the lowest paths were then tried in DFT. The record gives one that runs downhill from the gas if there is one, and otherwise the lowest, preferring those without side reactions. Each saddle has a negative curvature in DFT, and was followed down on both sides. A lower path, or another reaction altogether, may exist. Any barrier between the gas and the path's start wasn't searched for in DFT. Where a path's products lie above its saddle, it was ranked mostly by their energy in the potential. The potential also searched for deeper bound states, from about 30 starts in which the ligand had already passed. By the potential, none was deep enough for its rise to the products to exceed the path's largest.", "clusters": "A value “on a cluster” is the slab's in ωB97M-V, plus the named method's less ωB97M-V's on H3Cl4FGeO3Si, which is cut from each structure around the reacting atoms, with H on its 3 cut bonds. A gas is its own cluster. Those runs are the DFT code's, all-electron and scalar-relativistic, with the functionals in x2c-TZVPPall with added diffuse functions, and with no counterpoise correction. CCSD(T) is on restricted Hartree–Fock orbitals, with a frozen core and frozen natural orbitals, in x2c-TZVPPall, and MP2 adds the step to x2c-QZVPPall with diffuse functions, without extrapolating. Whatever the cluster leaves out, such as most of a molecule's binding by dispersion, stays the hybrid's. As a test of the cut, the change from r²SCAN+rVV10 to ωB97M-V in the barrier differs by 0.02 eV between cluster and slab, or 1% of that value.", "zero_point_terms": "They are harmonic, from the vibrations of 10 atoms at and around the reacting bonds, with all the others held.", "warnings": "The optimiser's points go through the program's interface for dynamics, which can warn of a trajectory's energy whenever the search jumps to an unrelated structure. A real change of electronic state at a given structure shows against its single point, and is then listed as a doubt."}, "known_errors": ["This sort missed our check against the temperatures at which chlorosilanes begin to exchange Cl for F on fluoride powders, which tests only an order. Over 14 cases, the path's highest point over the free reagent in r²SCAN+rVV10 put 16 of 22 like pairs (73%) in the measured order, where the mark was 75% and chance gives 50%. No other reagent or sort of surface was tested. Si(CH₃)₄, which doesn't react, lay above SiCl₄ on 5 of the 5 fluorides that have both values, where the mark was 5 of 6. No single step's measured barrier was found.", "A search with twice the effort and another seed led DFT to a highest saddle or a product over 0.1 eV lower in 8 of 28 repeated cases (by up to 1.19 eV), and to another sort of outcome in 3. On bare oxides alone, it found a lower one in 4 of 7. A finer k-mesh changed 14 cases' energies by 0.003 eV on average (0.4% of their mean size), and by at most 0.01.", "Molecules and crystals passed our check of the changes between like cases, against measured or tabulated enthalpies, which include the vibrations that these energies lack. r²SCAN+rVV10's mean errors, with their shares of the enthalpies' mean size, were 0.17 eV (5%) for 19 sublimations of halides, 0.10 eV (9%) for 13 gaseous dimers and adducts, 0.31 eV (33%) for 9 gas reactions that each exchange two to four F for Cl (half of it from InF₃ alone) and 0.33 eV (35%) for 4 reactions that form gaseous acetylacetonates. In the first two groups its values mostly lie above the enthalpies. On r²SCAN+rVV10's structures the four shares were 4, 8, 50 and 52% in HSE06-D3(BJ); 11, 10, 39 and 46% in rev-vdW-DF2; 43, 42, 41 and 53% in RPBE; 4, 5, 35 and 24% in ωB97M-V.", "Energies are electronic ones, extrapolated to no smearing, with no zero-point, thermal or entropy terms and no spin–orbit coupling. They hold for this slab and coverage, and the slab's size wasn't varied for this case."], "reacting_bonds": {"site_and_mechanism": "Ge goes to a terminal F of the same Si atom", "bonds_to_form": ["Cl106–Si82", "Ge105–F102"], "bonds_to_break": ["Ge105–Cl106"], "bonds_free_to_break_or_stay": ["F102–Si82"]}, "outcome": "One saddle was found on the path.", "values": [{"quantity": "barrier", "definition": "The energy of the saddle less that of the adsorbed complex. The path itself starts 0.07 eV above the latter, and no barrier between those two was calculated.", "eV": {"r²SCAN+rVV10": 2.06, "CCSD(T) on a cluster": 2.36, "HSE06-D3(BJ)": 2.17, "rev-vdW-DF2": 2.02, "RPBE": 2.45, "ωB97M-V": 2.13}, "agreement": "The slab's 4 methods with dispersion span 0.15 eV, or 7% of r²SCAN+rVV10's value.", "zero_point_term_to_add_eV": {"r²SCAN+rVV10": -0.02}}, {"quantity": "saddle's energy from the gas", "definition": "The energy of the saddle less that of the reactants apart. It's negative where the saddle lies below the gas's level.", "eV": {"r²SCAN+rVV10": 1.68, "CCSD(T) on a cluster": 1.97, "HSE06-D3(BJ)": 1.74, "rev-vdW-DF2": 1.72, "RPBE": 2.71, "ωB97M-V": 1.73}, "agreement": "The slab's 4 methods with dispersion agree on the sign, and span 0.06 eV, or 4% of r²SCAN+rVV10's value. RPBE, without dispersion, has the same sign as r²SCAN+rVV10.", "zero_point_term_to_add_eV": {"r²SCAN+rVV10": -0.01}}, {"quantity": "reverse barrier", "definition": "The energy of the saddle less that of the path's end.", "eV": {"r²SCAN+rVV10": 1.36, "CCSD(T) on a cluster": 1.61, "HSE06-D3(BJ)": 1.46, "rev-vdW-DF2": 1.33, "RPBE": 1.91, "ωB97M-V": 1.42}, "agreement": "The slab's 4 methods with dispersion span 0.13 eV, or 10% of r²SCAN+rVV10's value.", "zero_point_term_to_add_eV": {"r²SCAN+rVV10": 0.0}}, {"quantity": "largest rise", "definition": "Each method's own largest rise from one state to a later one, between the reactants and the products, among the states that it calculated. In r²SCAN+rVV10 it's from the adsorbed complex to the saddle.", "eV": {"r²SCAN+rVV10": 2.06, "CCSD(T) on a cluster": 2.36, "HSE06-D3(BJ)": 2.17, "rev-vdW-DF2": 2.02, "RPBE": 2.71, "ωB97M-V": 2.13}, "agreement": "The slab's 4 methods with dispersion span 0.15 eV, or 7% of r²SCAN+rVV10's value.", "zero_point_term_to_add_eV": {"r²SCAN+rVV10": -0.02}}, {"quantity": "adsorption energy", "definition": "The energy of the adsorbed complex less that of the reactants apart. It's negative where the gas binds, before it reacts. Only places near the reacting sites were searched.", "eV": {"r²SCAN+rVV10": -0.39, "CCSD(T) on a cluster": -0.38, "HSE06-D3(BJ)": -0.43, "rev-vdW-DF2": -0.3, "RPBE": 0.26, "ωB97M-V": -0.4}, "agreement": "The slab's 4 methods with dispersion agree on the sign, and span 0.13 eV, or 33% of r²SCAN+rVV10's value. RPBE, without dispersion, has the opposite sign to r²SCAN+rVV10.", "zero_point_term_to_add_eV": {"r²SCAN+rVV10": 0.01}}, {"quantity": "reaction energy", "definition": "The energy of the products apart less that of the reactants apart. It's negative where the step releases energy. The surface after was relaxed from this path's end, and may not be in its lowest form.", "eV": {"r²SCAN+rVV10": 0.61, "CCSD(T) on a cluster": 0.65, "HSE06-D3(BJ)": 0.59, "rev-vdW-DF2": 0.6, "RPBE": 0.62, "ωB97M-V": 0.6}, "agreement": "The slab's 4 methods with dispersion agree on the sign, and span 0.02 eV, or 3% of r²SCAN+rVV10's value. RPBE, without dispersion, has the same sign as r²SCAN+rVV10.", "zero_point_term_to_add_eV": {"r²SCAN+rVV10": -0.01}}, {"quantity": "reaction energy before anything leaves", "definition": "The energy of the path's end less that of the reactants apart.", "eV": {"r²SCAN+rVV10": 0.32, "CCSD(T) on a cluster": 0.37, "HSE06-D3(BJ)": 0.27, "rev-vdW-DF2": 0.38, "RPBE": 0.8, "ωB97M-V": 0.31}, "agreement": "The slab's 4 methods with dispersion agree on the sign, and span 0.11 eV, or 34% of r²SCAN+rVV10's value. RPBE, without dispersion, has the same sign as r²SCAN+rVV10.", "zero_point_term_to_add_eV": {"r²SCAN+rVV10": 0.0}}, {"quantity": "desorption energy of what leaves", "definition": "The energy of the products apart less that of the path's end. It includes the surface's relaxation afterwards, and no barrier to it was searched for.", "eV": {"r²SCAN+rVV10": 0.3, "CCSD(T) on a cluster": 0.28, "HSE06-D3(BJ)": 0.32, "rev-vdW-DF2": 0.22, "RPBE": -0.18, "ωB97M-V": 0.29}, "agreement": "The slab's 4 methods with dispersion agree on the sign, and span 0.10 eV, or 33% of r²SCAN+rVV10's value. RPBE, without dispersion, has the opposite sign to r²SCAN+rVV10.", "zero_point_term_to_add_eV": {"r²SCAN+rVV10": -0.01}}], "rate_constants": {"about": "log₁₀ of rates in s⁻¹ over one saddle at one site, by harmonic transition-state theory. Each takes its method's energies, and r²SCAN+rVV10's quantum vibrations of the atoms that the zero-point terms cover, with those under 50 cm⁻¹ raised to that. The spread is that of the methods with dispersion. It isn't the whole error, since tunnelling, other paths, anharmonic motion and the other atoms' entropy are left out. None is given where a barrier is too low for the theory, or from a molecule that the method binds by under 3kT. They haven't been checked against measurements, and aren't rates of growth or etching.", "tables": [{"of": "From the gas over the saddle. It's for a free site and an ideal gas at 1 Torr, and holds while adsorbed molecules mostly desorb again. None is given where they would mostly fill the site.", "rates": [{"celsius": 150, "log10_per_second": {"r²SCAN+rVV10": -19.9, "CCSD(T) on a cluster": -23.5, "HSE06-D3(BJ)": -20.6, "rev-vdW-DF2": -20.4, "RPBE": -32.3, "ωB97M-V": -20.5}, "spread_in_decades": 3.6}, {"celsius": 250, "log10_per_second": {"r²SCAN+rVV10": -16.0, "CCSD(T) on a cluster": -18.8, "HSE06-D3(BJ)": -16.5, "rev-vdW-DF2": -16.4, "RPBE": -26.0, "ωB97M-V": -16.5}, "spread_in_decades": 2.8}, {"celsius": 350, "log10_per_second": {"r²SCAN+rVV10": -13.2, "CCSD(T) on a cluster": -15.7, "HSE06-D3(BJ)": -13.7, "rev-vdW-DF2": -13.6, "RPBE": -21.6, "ωB97M-V": -13.7}, "spread_in_decades": 2.5}]}, {"of": "From the adsorbed complex over the saddle. The molecule can desorb instead, so this doesn't rank gases by how readily they react.", "rates": [{"celsius": 150, "log10_per_second": {"r²SCAN+rVV10": -12.7, "CCSD(T) on a cluster": -16.3, "HSE06-D3(BJ)": -14.0, "rev-vdW-DF2": -12.3, "RPBE": null, "ωB97M-V": -13.6}, "spread_in_decades": 4.0}, {"celsius": 250, "log10_per_second": {"r²SCAN+rVV10": -8.1, "CCSD(T) on a cluster": -11.0, "HSE06-D3(BJ)": -9.1, "rev-vdW-DF2": -7.7, "RPBE": null, "ωB97M-V": -8.8}, "spread_in_decades": 3.3}, {"celsius": 350, "log10_per_second": {"r²SCAN+rVV10": -4.9, "CCSD(T) on a cluster": -7.3, "HSE06-D3(BJ)": -5.8, "rev-vdW-DF2": -4.6, "RPBE": null, "ωB97M-V": -5.5}, "spread_in_decades": 2.7}]}, {"of": "Backwards from the path's end over the saddle. The molecule can desorb instead, so this doesn't rank gases by how readily they react.", "rates": [{"celsius": 150, "log10_per_second": {"r²SCAN+rVV10": -4.8, "CCSD(T) on a cluster": -7.7, "HSE06-D3(BJ)": -6.0, "rev-vdW-DF2": -4.4, "RPBE": null, "ωB97M-V": -5.4}, "spread_in_decades": 3.3}, {"celsius": 250, "log10_per_second": {"r²SCAN+rVV10": -1.7, "CCSD(T) on a cluster": -4.1, "HSE06-D3(BJ)": -2.7, "rev-vdW-DF2": -1.4, "RPBE": null, "ωB97M-V": -2.2}, "spread_in_decades": 2.7}, {"celsius": 350, "log10_per_second": {"r²SCAN+rVV10": 0.4, "CCSD(T) on a cluster": -1.6, "HSE06-D3(BJ)": -0.4, "rev-vdW-DF2": 0.6, "RPBE": null, "ωB97M-V": -0.1}, "spread_in_decades": 2.2}]}]}, "states": {"about": "All of these are r²SCAN+rVV10's, unless a key names another method. An atom's number is its place in the cell, and a bonded neighbour is any atom within about 1.3 times the sum of the covalent radii, which at a saddle can be a mere contact. Energies count from the surface before the step, with any arriving gas far away. An imaginary wavenumber is from DFT's curvature along a direction that the optimiser's model gave, so its size is a lower limit. A slab's gap and edges are those of the whole thin slab at its k-points, surface states and underside included, so they aren't the material's own. Where a molecule has no bound empty level, its LUMO is a state of its box. The dipole is the whole cell's, and is positive where its positive end is on top.", "in_order": [{"state": "the surface before the step", "is": "a minimum", "lengths_Å": {"F102–Si82": 1.57}, "bonded_neighbours_Å": {"Si82": "F102 1.57, O86 1.61, O80 1.61, O58 1.62", "F102": "Si82 1.57"}, "bader_charges_e": {"Si82": 3.37, "F102": -0.86}, "gap_eV": {"r²SCAN+rVV10": 7.07, "HSE06-D3(BJ)": 8.23}, "band_edges_from_the_vacuum_eV": {"r²SCAN+rVV10": {"highest_filled": -9.39, "lowest_empty": -2.32}, "HSE06-D3(BJ)": {"highest_filled": -10.29, "lowest_empty": -2.06}}, "dipole_e_Å": -1.07}, {"state": "the arriving gas", "is": "a molecule of GeCl₄", "lengths_Å": {"Ge105–Cl106": 2.11}, "bonded_neighbours_Å": {"Ge105": "Cl109 2.11, Cl107 2.11, Cl108 2.11, Cl106 2.11", "Cl106": "Ge105 2.11"}, "bader_charges_e": {"Ge105": 1.98, "Cl106": -0.49}, "homo_lumo_gap_eV": {"r²SCAN+rVV10": 5.29, "HSE06-D3(BJ)": 6.33}}, {"state": "the adsorbed complex", "is": "a minimum off the path, the lowest that was found with the gas whole, which may lie at another site", "energy_eV": -0.39, "lengths_Å": {"Ge105–Cl106": 2.11, "Cl107–F99": 3.07, "Cl108–Si82": 3.67}, "bonded_neighbours_Å": {"Si82": "F102 1.57, O86 1.61, O80 1.61, O58 1.62", "F99": "Si75 1.57", "Ge105": "Cl109 2.11, Cl106 2.11, Cl107 2.12, Cl108 2.12", "Cl106": "Ge105 2.11", "Cl107": "Ge105 2.12", "Cl108": "Ge105 2.12"}, "bader_charges_e": {"Si82": 3.37, "F99": -0.86, "Ge105": 1.97, "Cl106": -0.48, "Cl107": -0.48, "Cl108": -0.5, "sum over the atoms from the gas": 0.02}, "gap_eV": {"r²SCAN+rVV10": 5.25, "HSE06-D3(BJ)": 6.31}, "dipole_e_Å": -0.97}, {"state": "the path's start", "is": "a minimum", "energy_eV": -0.32, "lengths_Å": {"Cl106–Si82": 4.21, "Ge105–F102": 3.53, "Ge105–Cl106": 2.13, "F102–Si82": 1.57}}, {"state": "the saddle", "is": "a saddle", "energy_eV": 1.68, "lengths_Å": {"Cl106–Si82": 2.2, "Ge105–F102": 1.96, "Ge105–Cl106": 2.43, "F102–Si82": 1.96}, "angles_deg": {"Ge105–Cl106–Si82": 94, "F102–Si82–Cl106": 75, "Cl106–Ge105–F102": 69, "Si82–F102–Ge105": 120}, "imaginary_wavenumber_per_cm": 100, "bonded_neighbours_Å": {"Si82": "O58 1.62, O80 1.62, O86 1.64, F102 1.96, Cl106 2.20", "F102": "Ge105 1.96, Si82 1.96", "Ge105": "F102 1.96, Cl107 2.11, Cl108 2.13, Cl109 2.15, Cl106 2.43", "Cl106": "Si82 2.20, Ge105 2.43"}, "bader_charges_e": {"Si82": 3.31, "F102": -0.8, "Ge105": 2.06, "Cl106": -0.63}, "gap_eV": {"r²SCAN+rVV10": 4.04, "HSE06-D3(BJ)": 5.09}, "dipole_e_Å": -0.84}, {"state": "the path's end", "is": "a minimum", "energy_eV": 0.32, "lengths_Å": {"Cl106–Si82": 2.02, "Ge105–F102": 1.71, "Ge105–Cl106": 4.25, "F102–Si82": 4.93}, "bonded_neighbours_Å": {"Si82": "O86 1.61, O80 1.61, O58 1.62, Cl106 2.02", "F102": "Ge105 1.71", "Ge105": "F102 1.71, Cl107 2.10, Cl109 2.10, Cl108 2.10", "Cl106": "Si82 2.02"}, "bader_charges_e": {"Si82": 3.3, "F102": -0.7, "Ge105": 2.16, "Cl106": -0.77}, "gap_eV": {"r²SCAN+rVV10": 5.59, "HSE06-D3(BJ)": 6.65}, "dipole_e_Å": -0.77}, {"state": "the surface after the step", "is": "a minimum", "lengths_Å": {"Cl106–Si82": 2.01}, "bonded_neighbours_Å": {"Si82": "O86 1.61, O80 1.61, O58 1.62, Cl106 2.01", "Cl106": "Si82 2.01"}, "bader_charges_e": {"Si82": 3.3, "Cl106": -0.77}, "gap_eV": {"r²SCAN+rVV10": 6.83, "HSE06-D3(BJ)": 7.82}, "band_edges_from_the_vacuum_eV": {"r²SCAN+rVV10": {"highest_filled": -9.06, "lowest_empty": -2.23}, "HSE06-D3(BJ)": {"highest_filled": -9.79, "lowest_empty": -1.97}}, "dipole_e_Å": -0.99}, {"state": "the leaving gas", "is": "a molecule of GeCl₃F", "lengths_Å": {"Ge105–F102": 1.71}, "bonded_neighbours_Å": {"F102": "Ge105 1.71", "Ge105": "F102 1.71, Cl108 2.10, Cl107 2.10, Cl109 2.10"}, "bader_charges_e": {"F102": -0.69, "Ge105": 2.17}, "homo_lumo_gap_eV": {"r²SCAN+rVV10": 5.62, "HSE06-D3(BJ)": 6.67}}]}, "structures": {"about": "Positions in Å of the reacting groups and the atoms that hold them, with the vacuum along +z. The minima and saddles are r²SCAN+rVV10's. The slab is periodic in its plane, so two bonded atoms may be printed a cell apart.", "the path's start": "O58 3.67 1.53 11.73; O80 2.18 3.57 12.39; Si82 3.50 2.74 12.79; O86 4.79 3.70 12.83; F102 3.30 2.15 14.23; Ge105 5.70 1.85 16.80; Cl106 6.96 2.29 15.14; Cl107 4.41 3.50 17.11; Cl108 4.60 0.10 16.41; Cl109 6.92 1.57 18.51", "the saddle": "O58 3.71 1.42 11.84; O80 2.26 3.57 12.43; Si82 3.48 2.61 12.91; O86 4.78 3.60 12.77; F102 2.12 1.47 13.76; Ge105 2.11 1.25 15.70; Cl106 4.18 2.29 14.97; Cl107 0.96 2.98 16.09; Cl108 0.98 -0.53 15.46; Cl109 3.16 0.74 17.51", "the path's end": "O58 3.66 1.60 11.69; O80 2.16 3.60 12.39; Si82 3.47 2.76 12.80; O86 4.76 3.73 12.84; F102 0.93 -0.97 14.78; Ge105 0.76 -0.99 16.49; Cl106 3.21 1.94 14.63; Cl107 0.22 0.94 17.10; Cl108 -0.74 -2.40 16.91; Cl109 2.63 -1.56 17.28"}, "run_times": ["search for a molecule's low forms with the learned potential OrbMol-v2, 2 runs (5 atoms): 9 to 12 s each on 8 vCPUs (AMD EPYC).", "search for the step's paths with the learned potential PET-MAD and D3(BJ) (109 atoms): 1,678 s on 16 vCPUs (AMD EPYC).", "r²SCAN+rVV10 relaxation, with the learned potential PET-MAD choosing the steps, 6 runs (104 to 109 atoms): 36 to 99 s each on 16 vCPUs (AMD EPYC, Intel Xeon).", "r²SCAN+rVV10 single point, with a search for lower electronic states, 9 runs (104 to 109 atoms): 45 to 146 s each on 16 vCPUs (AMD EPYC, Intel Xeon).", "r²SCAN+rVV10 relaxation of a molecule in the DFT code, with the learned potential PET-MAD choosing the steps, 3 runs (5 atoms): 16 to 47 s each on 8 vCPUs (AMD EPYC, Intel Xeon).", "r²SCAN+rVV10 single point of a molecule in the DFT code, with a search for lower electronic states, 5 runs (5 atoms): 28 to 64 s each on 8 vCPUs (AMD EPYC, Intel Xeon).", "r²SCAN+rVV10 search for saddles and their ends in the DFT code, with the learned potential PET-MAD choosing the steps (109 atoms): 1,086 s on 16 vCPUs (Intel Xeon).", "rev-vdW-DF2 single point of a molecule in the DFT code, with a search for lower electronic states, 4 runs (5 atoms): 21 to 54 s each on 8 vCPUs (AMD EPYC, Intel Xeon).", "RPBE single point of a molecule in the DFT code, with a search for lower electronic states, 4 runs (5 atoms): 11 to 23 s each on 8 vCPUs (AMD EPYC, Intel Xeon).", "HSE06-D3(BJ) single point of a molecule in the DFT code, with a search for lower electronic states, 2 runs (5 atoms): 38 to 52 s each on 8 vCPUs (AMD EPYC, Intel Xeon).", "ωB97M-V single point of a molecule in the DFT code, with a search for lower electronic states, 2 runs (5 atoms): 120 to 128 s each on 8 vCPUs (AMD EPYC).", "rev-vdW-DF2 single point, with a search for lower electronic states, 3 runs (104 atoms): 32 to 58 s each on 16 vCPUs (AMD EPYC).", "RPBE single point, with a search for lower electronic states, 3 runs (104 atoms): 19 to 37 s each on 16 vCPUs (AMD EPYC).", "HSE06-D3(BJ) single point, with a search for lower electronic states, 2 runs (104 atoms): 16 to 18 s each on one H200.", "ωB97M-V single point, with a search for lower electronic states, 2 runs (104 atoms): 29 to 30 s each on one H200.", "rev-vdW-DF2 single points on 4 structures in the DFT code, with a search for lower electronic states (109 atoms): 208 s on 16 vCPUs (Intel Xeon).", "RPBE single points on 4 structures in the DFT code, with a search for lower electronic states (109 atoms): 101 s on 16 vCPUs (AMD EPYC).", "HSE06-D3(BJ) single points on 4 structures in the DFT code, with a search for lower electronic states (109 atoms): 1,540 s on 16 vCPUs (Intel Xeon).", "ωB97M-V single points on 4 structures in the DFT code, with a search for lower electronic states (109 atoms): 6,057 s on 16 vCPUs (Intel Xeon Platinum 8488C).", "r²SCAN+rVV10 force constants by finite differences in the DFT code, 5 runs (104 to 109 atoms): 197 to 740 s each on 16 vCPUs (AMD EPYC, Intel Xeon).", "r²SCAN+rVV10 force constants by finite differences in the DFT code, 2 runs (5 atoms): 102 to 227 s each on 8 vCPUs (AMD EPYC, Intel Xeon).", "search for bound states with the learned potential PET-MAD and D3(BJ) (109 atoms): 156 s on 16 vCPUs (Intel Xeon).", "HSE06-D3(BJ) single point, with a search for lower electronic states (104 atoms): 127 s on 16 vCPUs (AMD EPYC).", "ωB97M-V single point, with a search for lower electronic states (104 atoms): 360 s on 16 vCPUs (AMD EPYC).", "search for low forms with the learned potential PET-MAD and D3(BJ) (104 atoms): 664 s on 16 vCPUs (AMD EPYC).", "r²SCAN+rVV10 relaxation of a molecule in the DFT code, with the learned potential OrbMol-v2 choosing the steps, 2 runs (5 atoms): 15 to 29 s each on 16 vCPUs (AMD EPYC).", "HSE06-D3(BJ) single point of a molecule in the DFT code, with a search for lower electronic states, 2 runs (5 atoms): 8 to 9 s each on one H200.", "ωB97M-V single point of a molecule in the DFT code, with a search for lower electronic states, 2 runs (5 atoms): 12 to 21 s each on one H200.", "single points of a molecule or a capped cluster in HSE06-D3(BJ), ωB97M-V, r²SCAN+rVV10, in a triple-zeta basis, in the DFT code, 7 runs (5 to 13 atoms): 5 to 26 s each on 8 vCPUs (AMD EPYC, Intel Xeon).", "CCSD(T) of a molecule or a capped cluster in a triple-zeta basis, with MP2 in a quadruple-zeta one, in the DFT code, 2 runs (8 atoms): 16 to 36 s each on 8 vCPUs (AMD EPYC, Intel Xeon).", "CCSD(T) of a molecule or a capped cluster in a triple-zeta basis, with MP2 in a quadruple-zeta one, in the DFT code, 2 runs (5 atoms): 30 to 33 s each on 16 vCPUs (Intel Xeon, Intel Xeon Platinum 8488C).", "CCSD(T) of a molecule or a capped cluster in a triple-zeta basis, with MP2 in a quadruple-zeta one, in the DFT code, 3 runs (13 atoms): 33 to 519 s each on 32 vCPUs (AMD EPYC 9755, Intel Xeon)."]}